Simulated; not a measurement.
{"formula": "Cu2ZnSiTeS3", "space_group": "Cm", "property": "point defect", "of": {"defect": "Mg on Cu's site"}, "method": {"name": "r²SCAN supercell at one k-point, searched from several starting structures in PBEsol, corrected for its size, and set against HSE06's band edges", "program": "VASP 6.6.1, with our DFT code for the band edges and the permittivity, and pydefect 0.10.1 for the correction"}, "notes": ["Charges from +1 to −1 were calculated, in a supercell of 48 atoms whose images lie 10.1 Å apart. There, at one mean-value k-point, away from Γ, VASP relaxed eleven defect structures with PBEsol, and then, with r²SCAN, the best at each charge that the defect held. A relaxation stops, often at its first step in the second functional, once it is predicted to gain under 4 meV more in the first or 8 meV in the second, and that gain is counted. One that runs out of steps may have up to 50 meV left. The size correction (after Kumagai and Oba) uses a static permittivity of 9.5 to 10.7 by axis.", "This Mg has its usual valence at a charge of +1, so at −1 the last electrons may be trapped on the host's atoms beside it, or lie in its own 3s shell. Only the nearest neighbours are listed, so longer bonds may be left out.", "The remaining notes are on the crystal's structure and ground state.", "r²SCAN puts Cu's and Ag's filled d levels too high, so such a compound's gap is typically 0.6 to 1.1 eV too narrow, and can close."], "caution": "Some of these results are doubtful; see the notes after them.", "values": {"host_band_gap_eV": 1.85, "stable_charges": [1, -1], "further_charges_may_be_stable": true, "transition_levels": [{"charges": "+1/-1", "above_valence_band_eV": 1.7, "below_conduction_band_eV": 0.14}], "formation_energy_with_fermi_level_at_valence_band_top_eV": {"+1": 0.3, "-1": 3.71}, "formation_energy_with_fermi_level_in_mid_gap_eV": 1.23, "growth_for_these_energies": {"favours_the_defect": "most", "chemical_potentials_from_elements_at_0_K_eV": {"Mg": -2.46, "Cu": -0.06}, "in_equilibrium_with": ["the phases into which the crystal would decompose, in its place", "solid Cu₄Si from our own calculations", "solid SiS₂ from the Materials Project", "solid ZnTe from the Materials Project", "solid Cu₃SiTe₄ from Alexandria", "solid Cu₂ZnSiS₄ from the Materials Project", "solid Mg₂SiS₄ from the Materials Project"]}}, "structure": {"cell": {"a": 7.723, "b": 7.565, "c": 6.612, "beta": 124.77}, "sites": [["Cu", "4b", 0, 0.2187, 0], ["Zn", "2a", 0.4912, 0, 0.46], ["Si", "2a", 0.9632, 0, 0.4617], ["Te", "2a", 0.3554, 0, 0.7403], ["S", "2a", 0.8618, 0, 0.7052], ["S", "4b", 0.3581, 0.2681, 0.2246]], "relaxed_in": "r²SCAN", "starting_structure": "a calculated one from the Open Quantum Materials Database"}, "ground_state": {"method": "r²SCAN", "program": "our DFT code", "energy_above_hull_meV_per_atom": 50, "magnetic_order": "none"}, "notes_on_the_results": {"notes": ["Aligned by the mean electrostatic potential, HSE06's valence-band top lies 0.56 eV below r²SCAN's, and its conduction-band bottom 0.11 eV above r²SCAN's, whose gap is 1.18 eV with the supercell's settings. These values leave out spin–orbit coupling, which hardly changes the ground state's gap. Unless it is said below, a deep level stays put while those edges move, so its depth changes by that edge's shift.", "The level (+1/−1) is where those two charges cross, but the charge 0 may be stable between them, since the search for a trapped electron found only one that has at most a quarter of its orbital on any one atom, and whose depth this method can't give. The charge of −1 may not be stable at all, since the state at a charge of 0 may lie lower.", "At a charge of +1, it has 3 S at 2.41 to 2.44 Å and 1 Te at 2.73 Å, where Cu had 3 S at 2.30 Å and 1 Te at 2.56 Å. At a charge of −1, it has 3 S at 2.48 Å, 1 Cu at 2.60 Å, 1 Zn at 2.66 Å and 1 Te at 2.76 Å, where Cu had 3 S at 2.30 Å and 1 Te at 2.56 Å, and lies 0.4 Å off the site, and one Zn atom has moved 0.8 Å towards the defect's site.", "These energies put the crystal 50 meV per atom above its competing phases of other formulas, so it is taken as level with them, which narrows the chemical potentials' range or fixes them.", "These further numbers aren't settled. By r²SCAN's own states, at +1, 0 and −1, (+1/0) lies 0.07 eV inside the conduction band. A carrier in a wide orbital is counted from its band edge there, and moves with it from r²SCAN to HSE06. The energy of an electron in a wide orbital depends on the cell. At its one k-point, the perfect crystal's lowest empty level lies 0.41 eV above the conduction-band bottom. At a charge of 0 the search for a trapped electron found one that is bound by 0.04 eV, but only 24% of it lies on its leading atom. The distortion that traps the electron costs 0.56 eV, so that its light would peak at 1.25 eV.", "No growth is in equilibrium with so unstable a crystal. Its own atoms' chemical potentials are on average 0.05 eV higher than those that are used, and one element's may be many times that, which would shift the formation energies, but not the levels."], "on_the_method": {"known_error": "Twenty donors' levels were 0.15 eV from measured ones on average, but the seven deeper than 0.1 eV were 0.4 off and the worst 1.4; formation energies were 0.5 eV off for Schottky and Frenkel pairs, nearly all in halides, and a like calculation of neutral oxygen vacancies was 0.8 eV off."}}, "run_times": {"this_property": ["Our DFT code, r²SCAN single point (8 atoms, 60 k-points): 8 s on 4 vCPUs (AMD EPYC).", "Our DFT code, HSE06 single point with band energies (8 atoms, 100 k-points, bands at 3 k-points): 75 s on 16 vCPUs (AMD EPYC).", "Our DFT code, r²SCAN single point with band energies (8 atoms, 128 k-points, bands at 4 k-points): 14 s on 4 vCPUs (AMD EPYC).", "Our DFT code, r²SCAN DFPT Γ-point phonons, permittivity and Born charges with their ground state (8 atoms, 128 k-points, further k-points of its own for the field's response): 55 s on 16 vCPUs (AMD EPYC).", "pydefect, finite-size charge corrections, 13 runs: 2 to 3 s each on 4 vCPUs, summing to 29 s.", "Its runs, timed or not, include those on the perfect crystal, and any on an element, but not those behind its hull of competing phases."]}}